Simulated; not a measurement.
{"series": "The ions of MoX2, in the gas", "what_changes": "the ligand X", "about": "These values are gathered from the members' own records, and the series may have further members that aren't given here. A pair of members is compared in the methods that have both. The methods disagree on it if two put it in opposite orders, each by more than any stated margin, and it's otherwise too close to tell if one is within that margin. Signs are counted likewise. A percentage is null where the mean size is within the margin. Agreement between methods doesn't show that they're right.", "quantities": [{"quantity": "the vertical ionisation energy, in eV", "methods_and_checks": ["Single points in PySCF, in a triple-zeta basis with diffuse functions (quadruple zeta for CCSD(T)), on ωB97X-D3(BJ) structures, with a shared spin–orbit shift and, unless the value is vertical, zero-point energy. A member may never have been made. The check that follows covers only the members that are marked as within it. On 24 measured vertical ionisation energies of transition metals' compounds (d⁰ and d¹⁰ halides and oxides, metallocenes and two carbonyls), ωB97M-V is off by a mean of 0.22 eV (2.3%), which passes the limit of 5% that was set beforehand, as do its trends."], "members": [{"member": "MoCp2 (X = Cp)", "note": "It's within the check.", "ωB97M-V": 5.93, "PBE0-D3(BJ)": 5.87, "r²SCAN-D4": 5.92, "B2GP-PLYP-D3(BJ)": 5.98}, {"member": "Mo(MeCp)2 (X = MeCp, methylcyclopentadienyl)", "note": "It's within the check.", "ωB97M-V": 5.81, "PBE0-D3(BJ)": 5.74, "r²SCAN-D4": 5.79, "B2GP-PLYP-D3(BJ)": 5.86}, {"member": "Mo(EtCp)2 (X = EtCp, ethylcyclopentadienyl)", "note": "It's within the check.", "ωB97M-V": 5.77, "PBE0-D3(BJ)": 5.69, "r²SCAN-D4": 5.75, "B2GP-PLYP-D3(BJ)": 5.82}, {"member": "Mo(iPrCp)2 (X = iPrCp, isopropylcyclopentadienyl)", "note": "It's within the check.", "ωB97M-V": 5.73, "PBE0-D3(BJ)": 5.65, "r²SCAN-D4": 5.71, "B2GP-PLYP-D3(BJ)": 5.78}, {"member": "Mo(allyl)2 (X = allyl, allyl)", "note": "The quintet of Mo(allyl)2 lies too close to its triplet to be sure of its spin.", "ωB97M-V": 6.7, "PBE0-D3(BJ)": 6.73, "r²SCAN-D4": 6.78, "B2GP-PLYP-D3(BJ)": 6.89, "CCSD(T)": 6.84}, {"member": "MoH2 (X = H)", "ωB97M-V": 8.18, "PBE0-D3(BJ)": 8.33, "r²SCAN-D4": 8.42, "B2GP-PLYP-D3(BJ)": 8.24, "CCSD(T)": 8.27}, {"member": "MoMe2 (X = Me)", "ωB97M-V": 7.38, "PBE0-D3(BJ)": 7.49, "r²SCAN-D4": 7.61, "B2GP-PLYP-D3(BJ)": 7.46, "CCSD(T)": 7.55}, {"member": "MoF2 (X = F)", "ωB97M-V": 8.83, "PBE0-D3(BJ)": 8.97, "r²SCAN-D4": 9.04, "B2GP-PLYP-D3(BJ)": 8.9, "CCSD(T)": 8.99}, {"member": "MoCl2 (X = Cl)", "ωB97M-V": 8.88, "PBE0-D3(BJ)": 8.83, "r²SCAN-D4": 8.67, "B2GP-PLYP-D3(BJ)": 8.73, "CCSD(T)": 8.78}, {"member": "MoBr2 (X = Br)", "ωB97M-V": 8.71, "PBE0-D3(BJ)": 8.57, "r²SCAN-D4": 8.4, "B2GP-PLYP-D3(BJ)": 8.45, "CCSD(T)": 8.53}, {"member": "MoI2 (X = I)", "ωB97M-V": 8.36, "PBE0-D3(BJ)": 8.13, "r²SCAN-D4": 7.96, "B2GP-PLYP-D3(BJ)": 7.98, "CCSD(T)": 8.05}, {"member": "Mo(NH2)2 (X = NH2, amido)", "ωB97M-V": 7.19, "PBE0-D3(BJ)": 7.22, "r²SCAN-D4": 7.23, "B2GP-PLYP-D3(BJ)": 7.21, "CCSD(T)": 7.27}, {"member": "Mo(NMe2)2 (X = NMe2, dimethylamido)", "note": "In the reference determinant of CCSD(T), Mo(NMe2)2⁺ at the neutral's structure is a mixture of spins (⟨S²⟩ is 4.17, against 3.75 for a pure quartet), which makes CCSD(T) and B2GP-PLYP-D3(BJ) less sure.", "ωB97M-V": 6.53, "PBE0-D3(BJ)": 6.42, "r²SCAN-D4": 6.36, "B2GP-PLYP-D3(BJ)": 6.68, "CCSD(T)": 6.54}, {"member": "Mo(OH)2 (X = OH, hydroxo)", "ωB97M-V": 7.82, "PBE0-D3(BJ)": 7.92, "r²SCAN-D4": 7.99, "B2GP-PLYP-D3(BJ)": 7.87, "CCSD(T)": 7.98}, {"member": "Mo(O2CH)2 (X = O2CH, formato)", "ωB97M-V": 8.52, "PBE0-D3(BJ)": 8.61, "r²SCAN-D4": 8.65, "B2GP-PLYP-D3(BJ)": 8.63, "CCSD(T)": 8.71}, {"member": "Mo(OAc)2 (X = OAc, acetato)", "ωB97M-V": 7.96, "PBE0-D3(BJ)": 8.04, "r²SCAN-D4": 8.07, "B2GP-PLYP-D3(BJ)": 8.07}, {"member": "Mo(acac)2 (X = acac, acetylacetonato)", "note": "In r²SCAN-D4, Mo(acac)2⁺ at the neutral's structure slid away from the electronic state that it started in.", "ωB97M-V": 6.43, "PBE0-D3(BJ)": 6.47, "r²SCAN-D4": 6.34, "B2GP-PLYP-D3(BJ)": 6.5}, {"member": "Mo(Me-amd)2 (X = Me-amd, N,N'-dimethylacetamidinato)", "ωB97M-V": 5.88, "PBE0-D3(BJ)": 5.69, "r²SCAN-D4": 5.5, "B2GP-PLYP-D3(BJ)": 5.67}, {"member": "Mo(dmae)2 (X = dmae, 2-dimethylaminoethoxo)", "note": "The triplet of Mo(dmae)2 lies too close to its quintet to be sure of its spin.", "ωB97M-V": 5.42, "PBE0-D3(BJ)": 5.33, "r²SCAN-D4": 5.17, "B2GP-PLYP-D3(BJ)": 5.28}], "agreement": {"margin": 0.05, "all methods": {"on_each_member's_sign": {"agree": 19, "disagree": 0}, "on_each_pair's_order": {"agree": 157, "disagree": 6, "too_close_to_tell": 8}}, "PBE0-D3(BJ) against ωB97M-V": {"on_each_member's_sign": {"agree": 19, "disagree": 0}, "on_each_pair's_order": {"agree": 161, "disagree": 1, "too_close_to_tell": 9}, "mean_difference": -0.0174, "mean_absolute_difference_as_percent_of_the_mean_size": 1.4, "mean_absolute_difference_in_changes_between_members_as_percent_of_their_mean_size": 9.2}, "r²SCAN-D4 against ωB97M-V": {"on_each_member's_sign": {"agree": 19, "disagree": 0}, "on_each_pair's_order": {"agree": 157, "disagree": 6, "too_close_to_tell": 8}, "mean_difference": -0.0353, "mean_absolute_difference_as_percent_of_the_mean_size": 2.3, "mean_absolute_difference_in_changes_between_members_as_percent_of_their_mean_size": 16.6}, "B2GP-PLYP-D3(BJ) against ωB97M-V": {"on_each_member's_sign": {"agree": 19, "disagree": 0}, "on_each_pair's_order": {"agree": 161, "disagree": 6, "too_close_to_tell": 4}, "mean_difference": -0.00158, "mean_absolute_difference_as_percent_of_the_mean_size": 1.7, "mean_absolute_difference_in_changes_between_members_as_percent_of_their_mean_size": 11.1}, "CCSD(T) against ωB97M-V": {"on_each_member's_sign": {"agree": 11, "disagree": 0}, "on_each_pair's_order": {"agree": 52, "disagree": 2, "too_close_to_tell": 1}, "mean_difference": 0.0373, "mean_absolute_difference_as_percent_of_the_mean_size": 1.8, "mean_absolute_difference_in_changes_between_members_as_percent_of_their_mean_size": 18.2}}}, {"quantity": "the adiabatic ionisation energy, in eV", "methods_and_checks": ["Single points in PySCF, in a triple-zeta basis with diffuse functions (quadruple zeta for CCSD(T)), on ωB97X-D3(BJ) structures, with a shared spin–orbit shift and, unless the value is vertical, zero-point energy. A member may never have been made. Each ion has the lowest form that any start reached. Other isomers weren't searched for, and may lie lower. The check that follows covers only the members that are marked as within it. On 23 measured adiabatic ionisation energies of transition metals' compounds (small oxides, carbonyls, Cp compounds and three monofluorides), ωB97M-V is off by a mean of 0.22 eV (2.9%), which passes the limit of 5% that was set beforehand, as do its trends."], "members": [{"member": "MoCp2 (X = Cp)", "note": "It's within the check.", "ωB97M-V": 5.86, "PBE0-D3(BJ)": 5.81, "r²SCAN-D4": 5.84, "B2GP-PLYP-D3(BJ)": 5.9}, {"member": "Mo(MeCp)2 (X = MeCp, methylcyclopentadienyl)", "note": "It's within the check.", "ωB97M-V": 5.71, "PBE0-D3(BJ)": 5.65, "r²SCAN-D4": 5.68, "B2GP-PLYP-D3(BJ)": 5.76}, {"member": "Mo(EtCp)2 (X = EtCp, ethylcyclopentadienyl)", "note": "It's within the check.", "ωB97M-V": 5.65, "PBE0-D3(BJ)": 5.59, "r²SCAN-D4": 5.63, "B2GP-PLYP-D3(BJ)": 5.7}, {"member": "Mo(iPrCp)2 (X = iPrCp, isopropylcyclopentadienyl)", "note": "It's within the check.", "ωB97M-V": 5.62, "PBE0-D3(BJ)": 5.55, "r²SCAN-D4": 5.61, "B2GP-PLYP-D3(BJ)": 5.67}, {"member": "Mo(allyl)2 (X = allyl, allyl)", "note": "The quintet of Mo(allyl)2 lies too close to its triplet to be sure of its spin.", "ωB97M-V": 6.17, "PBE0-D3(BJ)": 6.23, "r²SCAN-D4": 6.24, "B2GP-PLYP-D3(BJ)": 6.35, "CCSD(T)": 6.32}, {"member": "MoH2 (X = H)", "note": "MoH2⁺ has 1 new H–H contact at a bonding distance (0.77 Å). So this value isn't comparable with an intact ion's.", "ωB97M-V": 7.0, "PBE0-D3(BJ)": 7.12, "r²SCAN-D4": 7.32, "B2GP-PLYP-D3(BJ)": 6.96, "CCSD(T)": 7.01}, {"member": "MoMe2 (X = Me)", "ωB97M-V": 7.31, "PBE0-D3(BJ)": 7.4, "r²SCAN-D4": 7.53, "B2GP-PLYP-D3(BJ)": 7.38, "CCSD(T)": 7.49}, {"member": "MoF2 (X = F)", "ωB97M-V": 8.67, "PBE0-D3(BJ)": 8.78, "r²SCAN-D4": 8.89, "B2GP-PLYP-D3(BJ)": 8.75, "CCSD(T)": 8.84}, {"member": "MoCl2 (X = Cl)", "ωB97M-V": 8.69, "PBE0-D3(BJ)": 8.64, "r²SCAN-D4": 8.52, "B2GP-PLYP-D3(BJ)": 8.56, "CCSD(T)": 8.62}, {"member": "MoBr2 (X = Br)", "ωB97M-V": 8.54, "PBE0-D3(BJ)": 8.42, "r²SCAN-D4": 8.3, "B2GP-PLYP-D3(BJ)": 8.31, "CCSD(T)": 8.42}, {"member": "MoI2 (X = I)", "ωB97M-V": 8.31, "PBE0-D3(BJ)": 8.12, "r²SCAN-D4": 7.99, "B2GP-PLYP-D3(BJ)": 7.94, "CCSD(T)": 8.06}, {"member": "Mo(NH2)2 (X = NH2, amido)", "ωB97M-V": 6.84, "PBE0-D3(BJ)": 6.82, "r²SCAN-D4": 6.78, "B2GP-PLYP-D3(BJ)": 6.8, "CCSD(T)": 6.9}, {"member": "Mo(NMe2)2 (X = NMe2, dimethylamido)", "ωB97M-V": 5.84, "PBE0-D3(BJ)": 5.78, "r²SCAN-D4": 5.69, "B2GP-PLYP-D3(BJ)": 5.68, "CCSD(T)": 5.8}, {"member": "Mo(OH)2 (X = OH, hydroxo)", "ωB97M-V": 7.06, "PBE0-D3(BJ)": 7.08, "r²SCAN-D4": 7.02, "B2GP-PLYP-D3(BJ)": 6.96, "CCSD(T)": 7.02}, {"member": "Mo(O2CH)2 (X = O2CH, formato)", "ωB97M-V": 7.93, "PBE0-D3(BJ)": 7.92, "r²SCAN-D4": 7.83, "B2GP-PLYP-D3(BJ)": 7.95, "CCSD(T)": 8.02}, {"member": "Mo(OAc)2 (X = OAc, acetato)", "ωB97M-V": 7.28, "PBE0-D3(BJ)": 7.23, "r²SCAN-D4": 7.13, "B2GP-PLYP-D3(BJ)": 7.29}, {"member": "Mo(acac)2 (X = acac, acetylacetonato)", "ωB97M-V": 5.93, "PBE0-D3(BJ)": 5.86, "r²SCAN-D4": 5.79, "B2GP-PLYP-D3(BJ)": 5.88}, {"member": "Mo(Me-amd)2 (X = Me-amd, N,N'-dimethylacetamidinato)", "ωB97M-V": 5.44, "PBE0-D3(BJ)": 5.38, "r²SCAN-D4": 5.31, "B2GP-PLYP-D3(BJ)": 5.34}, {"member": "Mo(dmae)2 (X = dmae, 2-dimethylaminoethoxo)", "note": "The triplet of Mo(dmae)2 lies too close to its quintet to be sure of its spin.", "ωB97M-V": 4.75, "PBE0-D3(BJ)": 4.7, "r²SCAN-D4": 4.59, "B2GP-PLYP-D3(BJ)": 4.62}], "agreement": {"margin": 0.05, "all methods": {"on_each_member's_sign": {"agree": 19, "disagree": 0}, "on_each_pair's_order": {"agree": 159, "disagree": 3, "too_close_to_tell": 9}}, "PBE0-D3(BJ) against ωB97M-V": {"on_each_member's_sign": {"agree": 19, "disagree": 0}, "on_each_pair's_order": {"agree": 165, "disagree": 0, "too_close_to_tell": 6}, "mean_difference": -0.0274, "mean_absolute_difference_as_percent_of_the_mean_size": 1.0, "mean_absolute_difference_in_changes_between_members_as_percent_of_their_mean_size": 6.0}, "r²SCAN-D4 against ωB97M-V": {"on_each_member's_sign": {"agree": 19, "disagree": 0}, "on_each_pair's_order": {"agree": 162, "disagree": 2, "too_close_to_tell": 7}, "mean_difference": -0.0479, "mean_absolute_difference_as_percent_of_the_mean_size": 2.0, "mean_absolute_difference_in_changes_between_members_as_percent_of_their_mean_size": 12.6}, "B2GP-PLYP-D3(BJ) against ωB97M-V": {"on_each_member's_sign": {"agree": 19, "disagree": 0}, "on_each_pair's_order": {"agree": 161, "disagree": 1, "too_close_to_tell": 9}, "mean_difference": -0.0421, "mean_absolute_difference_as_percent_of_the_mean_size": 1.5, "mean_absolute_difference_in_changes_between_members_as_percent_of_their_mean_size": 10.0}, "CCSD(T) against ωB97M-V": {"on_each_member's_sign": {"agree": 11, "disagree": 0}, "on_each_pair's_order": {"agree": 52, "disagree": 0, "too_close_to_tell": 3}, "mean_difference": 0.0127, "mean_absolute_difference_as_percent_of_the_mean_size": 1.4, "mean_absolute_difference_in_changes_between_members_as_percent_of_their_mean_size": 13.2}}}, {"quantity": "the adiabatic electron affinity, in eV", "methods_and_checks": ["Single points in PySCF, in a triple-zeta basis with diffuse functions (quadruple zeta for CCSD(T)), on ωB97X-D3(BJ) structures, with a shared spin–orbit shift and, unless the value is vertical, zero-point energy. A member may never have been made. Each ion has the lowest form that any start reached. Other isomers weren't searched for, and may lie lower. The check that follows covers only the members that are marked as within it. On 36 measured adiabatic electron affinities of transition metals' compounds (mostly oxides and carbonyls, with only two halides), ωB97M-V is off by a mean of 0.20 eV (9.8%), which passes the limit of 12% that was set beforehand, as do its trends."], "members": [{"member": "MoCp2 (X = Cp)", "note": "It's within the check.", "ωB97M-V": 0.45, "PBE0-D3(BJ)": 0.49, "r²SCAN-D4": 0.5, "B2GP-PLYP-D3(BJ)": 0.76}, {"member": "Mo(MeCp)2 (X = MeCp, methylcyclopentadienyl)", "note": "It's within the check.", "ωB97M-V": 0.38, "PBE0-D3(BJ)": 0.42, "r²SCAN-D4": 0.44, "B2GP-PLYP-D3(BJ)": 0.7}, {"member": "Mo(EtCp)2 (X = EtCp, ethylcyclopentadienyl)", "note": "It's within the check.", "ωB97M-V": 0.47, "PBE0-D3(BJ)": 0.5, "r²SCAN-D4": 0.53, "B2GP-PLYP-D3(BJ)": 0.79}, {"member": "Mo(iPrCp)2 (X = iPrCp, isopropylcyclopentadienyl)", "note": "It's within the check.", "ωB97M-V": 0.51, "PBE0-D3(BJ)": 0.53, "r²SCAN-D4": 0.56, "B2GP-PLYP-D3(BJ)": 0.8}, {"member": "Mo(allyl)2 (X = allyl, allyl)", "note": "The methods disagree on the spin of Mo(allyl)2⁻: the doublet is lower in B2GP-PLYP-D3(BJ), by up to 0.05 eV. The relaxed Mo(allyl)2⁻ is taken as the quartet in every method. The quintet of Mo(allyl)2 lies too close to its triplet to be sure of its spin.", "ωB97M-V": 0.84, "PBE0-D3(BJ)": 0.78, "r²SCAN-D4": 0.76, "B2GP-PLYP-D3(BJ)": 0.75, "CCSD(T)": 0.84}, {"member": "MoH2 (X = H)", "ωB97M-V": 1.02, "PBE0-D3(BJ)": 0.99, "r²SCAN-D4": 0.97, "B2GP-PLYP-D3(BJ)": 0.93, "CCSD(T)": 1.07}, {"member": "MoMe2 (X = Me)", "note": "The methods disagree on the spin of MoMe2⁻: the quartet is lower in ωB97M-V, by up to 0.02 eV. The relaxed MoMe2⁻ is taken as the sextet in every method.", "ωB97M-V": 0.53, "PBE0-D3(BJ)": 0.47, "r²SCAN-D4": 0.36, "B2GP-PLYP-D3(BJ)": 0.48, "CCSD(T)": 0.65}, {"member": "MoF2 (X = F)", "note": "The quartet of MoF2⁻ lies too close to its sextet to be sure of its spin.", "ωB97M-V": 1.29, "PBE0-D3(BJ)": 1.39, "r²SCAN-D4": 1.34, "B2GP-PLYP-D3(BJ)": 1.36, "CCSD(T)": 1.43}, {"member": "MoCl2 (X = Cl)", "ωB97M-V": 2.35, "PBE0-D3(BJ)": 2.38, "r²SCAN-D4": 2.34, "B2GP-PLYP-D3(BJ)": 2.36, "CCSD(T)": 2.45}, {"member": "MoBr2 (X = Br)", "ωB97M-V": 2.59, "PBE0-D3(BJ)": 2.59, "r²SCAN-D4": 2.54, "B2GP-PLYP-D3(BJ)": 2.56, "CCSD(T)": 2.68}, {"member": "MoI2 (X = I)", "ωB97M-V": 2.91, "PBE0-D3(BJ)": 2.86, "r²SCAN-D4": 2.79, "B2GP-PLYP-D3(BJ)": 2.8, "CCSD(T)": 2.92}, {"member": "Mo(NH2)2 (X = NH2, amido)", "note": "In the reference determinant of B2GP-PLYP-D3(BJ), Mo(NH2)2⁻ is a mixture of spins (⟨S²⟩ is 4.19, against 3.75 for a pure quartet), which makes B2GP-PLYP-D3(BJ) less sure.", "ωB97M-V": 0.54, "PBE0-D3(BJ)": 0.3, "r²SCAN-D4": 0.26, "B2GP-PLYP-D3(BJ)": 0.42, "CCSD(T)": 0.58}, {"member": "Mo(NMe2)2 (X = NMe2, dimethylamido)", "note": "In the reference determinant of B2GP-PLYP-D3(BJ), Mo(NMe2)2⁻ is a mixture of spins (⟨S²⟩ is 4.14, against 3.75 for a pure quartet), which makes B2GP-PLYP-D3(BJ) less sure.", "ωB97M-V": 0.59, "PBE0-D3(BJ)": 0.31, "r²SCAN-D4": 0.26, "B2GP-PLYP-D3(BJ)": 0.41, "CCSD(T)": 0.58}, {"member": "Mo(OH)2 (X = OH, hydroxo)", "note": "In the reference determinant of B2GP-PLYP-D3(BJ), Mo(OH)2⁻ is a mixture of spins (⟨S²⟩ is 4.06, against 3.75 for a pure quartet), which makes B2GP-PLYP-D3(BJ) less sure.", "ωB97M-V": 0.84, "PBE0-D3(BJ)": 0.59, "r²SCAN-D4": 0.52, "B2GP-PLYP-D3(BJ)": 0.72, "CCSD(T)": 0.87}, {"member": "Mo(O2CH)2 (X = O2CH, formato)", "note": "Mo(O2CH)2⁻ has 2 stretched or broken Mo–O bonds (3.10 Å). So this value isn't comparable with an intact ion's. The quartet of Mo(O2CH)2⁻ lies too close to its sextet to be sure of its spin.", "ωB97M-V": 0.59, "PBE0-D3(BJ)": 0.73, "r²SCAN-D4": 0.74, "B2GP-PLYP-D3(BJ)": 0.66, "CCSD(T)": 0.63}, {"member": "Mo(OAc)2 (X = OAc, acetato)", "note": "The methods disagree on the spin of Mo(OAc)2⁻: the quartet is lower in ωB97M-V, by up to 0.11 eV. The relaxed Mo(OAc)2⁻ is taken as the sextet in every method.", "ωB97M-V": 0.24, "PBE0-D3(BJ)": 0.33, "r²SCAN-D4": 0.34, "B2GP-PLYP-D3(BJ)": 0.27}, {"member": "Mo(acac)2 (X = acac, acetylacetonato)", "note": "Mo(acac)2⁻ has 1 new Mo–C contact at a bonding distance (2.08 Å). So this value isn't comparable with an intact ion's. The methods disagree on the spin of Mo(acac)2⁻: the doublet is lower in PBE0-D3(BJ) and r²SCAN-D4, by up to 0.15 eV. The relaxed Mo(acac)2⁻ is taken as the quartet in every method.", "ωB97M-V": 0.54, "PBE0-D3(BJ)": 0.57, "r²SCAN-D4": 0.71, "B2GP-PLYP-D3(BJ)": 0.6}, {"member": "Mo(Me-amd)2 (X = Me-amd, N,N'-dimethylacetamidinato)", "note": "Mo(Me-amd)2⁻ has 2 new Mo–C contacts at a bonding distance (2.08 Å). So this value isn't comparable with an intact ion's. In ωB97M-V the anion lies above the neutral and a free electron, so it's at best metastable. In the reference determinant of B2GP-PLYP-D3(BJ), Mo(Me-amd)2⁻ is a mixture of spins (⟨S²⟩ is 1.20, against 0.75 for a pure doublet), which makes B2GP-PLYP-D3(BJ) less sure.", "ωB97M-V": -0.81, "PBE0-D3(BJ)": -0.69, "r²SCAN-D4": -0.41, "B2GP-PLYP-D3(BJ)": -0.49}, {"member": "Mo(dmae)2 (X = dmae, 2-dimethylaminoethoxo)", "note": "No form of Mo(dmae)2⁻ was found that holds its electron and lies less than 1 eV above Mo(dmae)2, in ωB97X-D3(BJ) and without zero-point energy."}], "agreement": {"margin": 0.05, "all methods": {"on_each_member's_sign": {"agree": 18, "disagree": 0}, "on_each_pair's_order": {"agree": 104, "disagree": 24, "too_close_to_tell": 25}}, "PBE0-D3(BJ) against ωB97M-V": {"on_each_member's_sign": {"agree": 18, "disagree": 0}, "on_each_pair's_order": {"agree": 122, "disagree": 9, "too_close_to_tell": 22}, "mean_difference": -0.0183, "mean_absolute_difference_as_percent_of_the_mean_size": 9.2, "mean_absolute_difference_in_changes_between_members_as_percent_of_their_mean_size": 14.5}, "r²SCAN-D4 against ωB97M-V": {"on_each_member's_sign": {"agree": 18, "disagree": 0}, "on_each_pair's_order": {"agree": 118, "disagree": 15, "too_close_to_tell": 20}, "mean_difference": -0.0178, "mean_absolute_difference_as_percent_of_the_mean_size": 14.3, "mean_absolute_difference_in_changes_between_members_as_percent_of_their_mean_size": 22.3}, "B2GP-PLYP-D3(BJ) against ωB97M-V": {"on_each_member's_sign": {"agree": 18, "disagree": 0}, "on_each_pair's_order": {"agree": 112, "disagree": 19, "too_close_to_tell": 22}, "mean_difference": 0.0561, "mean_absolute_difference_as_percent_of_the_mean_size": 14.8, "mean_absolute_difference_in_changes_between_members_as_percent_of_their_mean_size": 21.7}, "CCSD(T) against ωB97M-V": {"on_each_member's_sign": {"agree": 11, "disagree": 0}, "on_each_pair's_order": {"agree": 48, "disagree": 1, "too_close_to_tell": 6}, "mean_difference": 0.0555, "mean_absolute_difference_as_percent_of_the_mean_size": 4.5, "mean_absolute_difference_in_changes_between_members_as_percent_of_their_mean_size": 6.0}}}, {"quantity": "the peak of the total cross section for ionisation by electrons, in Å²", "methods_and_checks": ["The binary-encounter-Bethe (BEB) model, on PySCF's Hartree–Fock orbitals with its threshold moved to DFT's ionisation energy, or on G₀W₀'s levels from ωB97X-D3(BJ). Both have core potentials beyond Ne. On 1 measured peak cross section of a transition metal's compound, BEB on Hartree–Fock's levels is off by 0.30 Å² (2.0%), but that is too few to judge."], "members": [{"member": "MoCp2 (X = Cp)", "BEB on Hartree–Fock's levels": 27.6, "BEB on G₀W₀'s levels": 32.4}, {"member": "Mo(MeCp)2 (X = MeCp, methylcyclopentadienyl)", "BEB on Hartree–Fock's levels": 32.8, "BEB on G₀W₀'s levels": 38.6}, {"member": "Mo(EtCp)2 (X = EtCp, ethylcyclopentadienyl)", "BEB on Hartree–Fock's levels": 37.8, "BEB on G₀W₀'s levels": 44.4}, {"member": "Mo(iPrCp)2 (X = iPrCp, isopropylcyclopentadienyl)", "BEB on Hartree–Fock's levels": 42.8, "BEB on G₀W₀'s levels": 50.3}, {"member": "Mo(allyl)2 (X = allyl, allyl)", "note": "The quintet of Mo(allyl)2 lies too close to its triplet to be sure of its spin.", "BEB on Hartree–Fock's levels": 21.1, "BEB on G₀W₀'s levels": 24.7}, {"member": "MoH2 (X = H)", "BEB on Hartree–Fock's levels": 6.77, "BEB on G₀W₀'s levels": 7.75}, {"member": "MoMe2 (X = Me)", "BEB on Hartree–Fock's levels": 12.1, "BEB on G₀W₀'s levels": 14.1}, {"member": "MoF2 (X = F)", "BEB on Hartree–Fock's levels": 6.38, "BEB on G₀W₀'s levels": 7.78}, {"member": "MoCl2 (X = Cl)", "BEB on Hartree–Fock's levels": 11.1, "BEB on G₀W₀'s levels": 12.7}, {"member": "MoBr2 (X = Br)", "BEB on Hartree–Fock's levels": 12.8, "BEB on G₀W₀'s levels": 14.6}, {"member": "MoI2 (X = I)", "BEB on Hartree–Fock's levels": 15.4, "BEB on G₀W₀'s levels": 17.3}, {"member": "Mo(NH2)2 (X = NH2, amido)", "BEB on Hartree–Fock's levels": 10.7, "BEB on G₀W₀'s levels": 12.7}, {"member": "Mo(NMe2)2 (X = NMe2, dimethylamido)", "BEB on Hartree–Fock's levels": 21.0, "BEB on G₀W₀'s levels": 24.8}, {"member": "Mo(OH)2 (X = OH, hydroxo)", "BEB on Hartree–Fock's levels": 8.54, "BEB on G₀W₀'s levels": 10.3}, {"member": "Mo(O2CH)2 (X = O2CH, formato)", "BEB on Hartree–Fock's levels": 13.1, "BEB on G₀W₀'s levels": 15.6}, {"member": "Mo(OAc)2 (X = OAc, acetato)", "BEB on Hartree–Fock's levels": 18.0, "BEB on G₀W₀'s levels": 21.5}, {"member": "Mo(acac)2 (X = acac, acetylacetonato)", "BEB on Hartree–Fock's levels": 32.9, "BEB on G₀W₀'s levels": 39.2}, {"member": "Mo(Me-amd)2 (X = Me-amd, N,N'-dimethylacetamidinato)", "BEB on Hartree–Fock's levels": 34.3, "BEB on G₀W₀'s levels": 40.8}, {"member": "Mo(dmae)2 (X = dmae, 2-dimethylaminoethoxo)", "note": "The triplet of Mo(dmae)2 lies too close to its quintet to be sure of its spin.", "BEB on Hartree–Fock's levels": 33.8, "BEB on G₀W₀'s levels": 40.7}], "agreement": {"BEB on G₀W₀'s levels against BEB on Hartree–Fock's levels": {"on_each_member's_sign": {"agree": 19, "disagree": 0}, "on_each_pair's_order": {"agree": 168, "disagree": 2, "too_close_to_tell": 1}, "mean_difference": 3.75, "mean_absolute_difference_as_percent_of_the_mean_size": 17.9, "mean_absolute_difference_in_changes_between_members_as_percent_of_their_mean_size": 18.9}}}, {"quantity": "the mean static electronic polarisability, in Å³", "methods_and_checks": ["ωB97M-V without its VV10 term, in PySCF, with all electrons in x2c-TZVPPall and diffuse functions. The polarisability is the electronic part alone, from the dipole in small static fields. The check that follows covers only the members that are marked as within it. On 16 measured polarisabilities (of hydrides, halides, three metallocenes and OsO4), ωB97M-V is off by a mean of 0.31 Å³ (3.6%), which passes the limit of 6% that was set beforehand, as do its trends."], "members": [{"member": "MoCp2 (X = Cp)", "ωB97M-V": 20.5}, {"member": "Mo(MeCp)2 (X = MeCp, methylcyclopentadienyl)", "ωB97M-V": 24.3}, {"member": "Mo(EtCp)2 (X = EtCp, ethylcyclopentadienyl)", "ωB97M-V": 27.6}, {"member": "Mo(iPrCp)2 (X = iPrCp, isopropylcyclopentadienyl)", "ωB97M-V": 31.5}, {"member": "Mo(allyl)2 (X = allyl, allyl)", "note": "The quintet of Mo(allyl)2 lies too close to its triplet to be sure of its spin.", "ωB97M-V": 18.0}, {"member": "MoH2 (X = H)", "ωB97M-V": 8.4}, {"member": "MoMe2 (X = Me)", "ωB97M-V": 12.5}, {"member": "MoF2 (X = F)", "ωB97M-V": 6.54}, {"member": "MoCl2 (X = Cl)", "ωB97M-V": 10.7}, {"member": "MoBr2 (X = Br)", "ωB97M-V": 13.2}, {"member": "MoI2 (X = I)", "ωB97M-V": 17.7}, {"member": "Mo(NH2)2 (X = NH2, amido)", "ωB97M-V": 10.8}, {"member": "Mo(NMe2)2 (X = NMe2, dimethylamido)", "ωB97M-V": 19.4}, {"member": "Mo(OH)2 (X = OH, hydroxo)", "ωB97M-V": 8.55}, {"member": "Mo(O2CH)2 (X = O2CH, formato)", "ωB97M-V": 10.3}, {"member": "Mo(OAc)2 (X = OAc, acetato)", "ωB97M-V": 14.4}, {"member": "Mo(acac)2 (X = acac, acetylacetonato)", "ωB97M-V": 28.0}, {"member": "Mo(Me-amd)2 (X = Me-amd, N,N'-dimethylacetamidinato)", "ωB97M-V": 26.4}, {"member": "Mo(dmae)2 (X = dmae, 2-dimethylaminoethoxo)", "note": "The triplet of Mo(dmae)2 lies too close to its quintet to be sure of its spin.", "ωB97M-V": 24.2}]}]}